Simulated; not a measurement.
{"material": "amorphous SiO₂/largely crystalline HfO₂ with an oxide layer of 50% Pa and 50% Ti, at 3.6×10¹⁴ cations/cm²", "family": "thinner and thicker dipole layers between amorphous silica and largely crystalline hafnia", "design": {"dopant": "Pa", "codopant": "Ti", "share": 50, "cations": 4}, "added_cations_1e14_per_cm2": {"Pa": 1.81, "Ti": 1.81}, "method": "Learned potentials made this structure. NEP89 quenched the two films, and PET-MAD relaxed them, and then, with every mass set to 25 u, melted the middle of the stack at 5000 K, held it at 3200 K for 4.5 ps, cooled it to 1400 K in 9 ps and then to 100 K, and relaxed it. r²SCAN at 500 eV (PAW, Γ point, dipole correction) then relaxed it for up to 12 steps, towards 0.12 eV/Å. Atoms tagged 0 stayed where the potentials put them, and those tagged 2 moved as one body. The undoped stacks' and crystalline oxides' values were calculated beforehand in the DFT code, with the same PAW files. A threshold shift is the vacuum step of a blank, which is the same stack with a layer of HfO₂, less this stack's. The blank's layer has as many cations as this one. What HSE06 adds to the blank is taken from a blank with eight. No cell was tested for whether bonds still join the silica to the hafnia.", "check_against_measurements": "At this dose the method failed its check. With La, Al and Y, mean shifts from the blank were 0.165 V off, where predicting no shift gives 0.166, though the three came out in the measured order. From the stack with no layer, which wasn't the check's zero, they were 0.05 V off. The measured values were interpolated or scaled from other doses, and the other elements and quantities are unchecked at this one. No measured shift was compared for Pa. Measured with Ti alone, in other stacks: about +0.25 V for 1 nm of its oxide (Maeng et al., Applied Physics Letters 96, 082905, 2010).", "limits": "There is no silicon channel, gate metal or fixed charge, and the layer was put at the interface by hand. The potentials have no explicit long-range electrostatics. PET-MAD's energies favour large dipoles more than r²SCAN's do, so it probably exaggerates differences between layers. The slab's free faces can set its gap. The melt's height is fixed by an assumed volume for each oxide, which the added thickness mostly repeats.", "note": "This is one small glass. Its step scatters from glass to glass by 0.6 to 1.2 V, depending on the layer, so only the mean of many is a prediction. A state's shares are as the DFT code divides it among the atoms, and another division would give other shares.", "zero_of_the_shifts": "The blank only adds HfO₂ to HfO₂, which should shift nothing, yet its vacuum step lies 0.21 ± 0.05 V from that of the stack with no layer, for an unknown cause. So the zero of these shifts is unsure by about that much, and those from the blank were mostly more negative than the measured ones. This layer's mean shift is negative from the blank and positive from the stack with no layer, so the calculation doesn't show which way it moves a threshold.", "threshold_shift_of_all_cells_V": {"mean": -0.113, "standard_error": 0.058, "cells": 128, "mean_from_the_stack_with_no_layer": 0.1}, "r2SCAN": {"vacuum_step_hafnia_less_silica_eV": 0.373, "slab_gap_eV": 2.545, "highest_filled_state_shares": {"Si": 0.0, "O": 0.95, "Hf": 0.05, "Ti": 0.0, "Pa": 0.0}, "lowest_empty_state_shares": {"Si": 0.0, "O": 0.12, "Hf": 0.01, "Ti": 0.01, "Pa": 0.86}, "threshold_shift_V": -0.871, "largest_force_left_eV_per_angstrom": 0.104, "dopants": {"Pa": {"effective_coordination_number": 5.32, "oxygen_bond_angstrom": 2.173, "share_of_its_oxygens_on_Si": 0.36, "share_of_its_oxygens_on_Hf": 0.82}, "Ti": {"effective_coordination_number": 4.35, "oxygen_bond_angstrom": 1.866, "share_of_its_oxygens_on_Si": 0.44, "share_of_its_oxygens_on_Hf": 0.56}}, "Si_O_Si_bridges": 42, "oxygens_on_one_Si": 13, "O_O_bonds": 0}, "structure_from_the_learned_potentials": {"cell_angstrom": [10.5, 10.5, 29.0], "elements": "Si O O Si Si Si Si O O Si Si O Si O O O O O O Si O O Si O O O O Si O Si O Si O O O O O O Si O O O Si O Si O Si Si O Si O Si Si O O Si O O O O O O O Si O Si O O O O O O O O O O Hf O O O O O O Hf Hf O Hf Hf Hf Hf O Hf O O Hf Hf Hf O O O O O O Hf Hf O O O O O O O Hf O O Hf O O O O O Hf O Hf O O O O O O O Hf O Hf O Hf Hf O O O Hf O Hf Hf O O Ti O Pa Pa O O O O O Ti O", "tags": "1110011111001010100011011001101010001010101110000111001010011011011101011112112112111111121112112111212211211121221112212111221212211211211122111111111111111", "positions_angstrom": [[10.498, 4.676, 13.551], [6.137, 9.392, 16.853], [4.414, 8.812, 12.265], [3.596, 3.694, 6.684], [5.059, 10.08, 8.504], [9.298, 5.186, 10.838], [4.938, 7.534, 13.111], [9.409, 0.052, 12.304], [2.318, 0.586, 14.154], [1.502, 7.917, 12.302], [6.963, 6.134, 8.272], [6.933, 4.547, 8.562], [9.898, 9.616, 11.064], [4.485, 0.013, 5.294], [5.453, 0.711, 12.181], [4.47, 0.942, 7.808], [1.32, 5.327, 14.33], [0.477, 1.61, 7.951], [4.698, 9.013, 7.356], [1.615, 8.083, 7.143], [4.384, 2.61, 16.888], [9.98, 5.799, 9.491], [4.222, 6.594, 6.637], [4.33, 5.096, 10.42], [8.448, 3.833, 10.536], [10.227, 4.294, 7.294], [6.672, 10.283, 8.671], [5.304, 9.829, 11.36], [7.348, 0.336, 14.043], [5.058, 1.201, 6.291], [1.157, 8.536, 18.87], [3.952, 9.093, 5.893], [9.995, 0.034, 9.762], [4.401, 7.62, 5.356], [2.312, 8.982, 5.934], [0.42, 6.954, 7.071], [4.14, 6.16, 12.82], [8.428, 6.353, 7.569], [4.476, 3.577, 9.763], [5.656, 6.439, 7.38], [2.317, 6.955, 11.265], [4.059, 3.789, 8.232], [5.997, 1.142, 13.656], [1.037, 2.082, 11.465], [7.349, 3.315, 9.483], [4.502, 2.638, 5.84], [7.608, 0.792, 7.772], [0.862, 3.185, 7.768], [8.03, 2.126, 8.643], [7.464, 7.695, 11.005], [10.22, 7.536, 16.643], [1.921, 3.176, 10.674], [9.959, 5.845, 7.81], [2.048, 3.235, 6.668], [8.992, 8.329, 10.817], [10.395, 0.1, 8.205], [6.893, 7.021, 9.631], [1.39, 3.783, 9.195], [3.802, 5.15, 6.036], [4.454, 9.923, 9.977], [6.736, 9.186, 11.067], [8.996, 0.065, 7.343], [10.357, 4.699, 11.95], [2.296, 4.705, 15.565], [0.916, 9.347, 7.944], [3.275, 5.649, 11.538], [5.912, 2.893, 10.1], [6.457, 7.265, 12.479], [6.688, 1.162, 6.456], [3.388, 2.55, 10.377], [2.917, 7.122, 7.552], [8.285, 6.21, 11.656], [2.041, 8.711, 16.283], [0.958, 0.953, 16.995], [9.272, 7.385, 19.884], [6.839, 0.168, 23.706], [0.227, 9.541, 17.348], [9.205, 5.394, 14.204], [8.769, 5.944, 22.066], [4.995, 0.517, 14.819], [7.688, 7.404, 17.549], [10.033, 3.904, 21.325], [2.119, 6.093, 16.407], [7.493, 9.515, 18.474], [10.319, 2.578, 16.355], [4.786, 7.032, 17.63], [2.681, 1.773, 17.936], [7.723, 3.223, 18.063], [0.281, 2.209, 20.196], [5.367, 5.744, 22.576], [6.938, 2.464, 16.324], [5.71, 2.032, 20.661], [3.64, 0.12, 16.973], [3.68, 9.335, 22.534], [5.798, 5.535, 18.927], [10.382, 5.843, 20.784], [7.706, 7.522, 21.36], [3.452, 7.752, 20.089], [9.542, 2.344, 18.456], [5.958, 2.742, 13.849], [6.751, 4.745, 23.55], [2.298, 4.378, 11.746], [0.471, 7.445, 21.83], [5.599, 9.786, 22.516], [0.893, 7.466, 15.011], [6.729, 8.377, 19.819], [7.513, 2.61, 21.616], [6.238, 6.041, 20.806], [3.796, 5.126, 19.015], [1.562, 0.703, 19.537], [2.091, 2.407, 21.451], [1.751, 3.248, 19.036], [2.843, 0.479, 21.278], [6.165, 7.815, 22.686], [9.234, 4.282, 16.779], [9.262, 6.097, 17.835], [0.53, 5.824, 18.787], [6.485, 0.2, 20.899], [4.725, 4.031, 21.553], [8.1, 5.009, 19.064], [3.613, 6.476, 23.078], [2.979, 3.984, 20.57], [0.961, 9.245, 11.514], [6.191, 7.375, 16.258], [8.648, 9.201, 21.977], [9.992, 0.736, 21.421], [2.344, 8.319, 13.688], [9.004, 2.331, 23.655], [8.728, 9.877, 16.667], [1.94, 5.57, 21.043], [4.56, 1.222, 22.102], [5.593, 3.86, 15.505], [0.129, 3.166, 14.115], [8.281, 0.86, 22.536], [0.244, 7.227, 13.045], [10.304, 9.201, 20.723], [8.406, 3.987, 22.751], [9.453, 9.898, 18.971], [10.476, 9.373, 14.717], [6.816, 1.015, 18.463], [2.563, 7.603, 21.834], [1.558, 9.534, 21.582], [5.558, 0.927, 16.845], [3.396, 9.698, 15.105], [9.602, 1.215, 15.047], [7.915, 7.999, 14.676], [8.68, 9.882, 14.89], [6.053, 3.496, 19.208], [0.515, 1.045, 13.304], [2.578, 6.965, 18.394], [1.688, 3.391, 16.299], [3.782, 4.537, 15.076], [3.981, 1.541, 19.581], [4.852, 8.057, 14.671], [6.4, 4.998, 17.036], [7.8, 6.467, 13.716], [6.441, 5.775, 14.681]]}, "structure_after_r2SCAN": {"cell_angstrom": [10.5, 10.5, 29.0], "elements": "Si O O Si Si Si Si O O Si Si O Si O O O O O O Si O O Si O O O O Si O Si O Si O O O O O O Si O O O Si O Si O Si Si O Si O Si Si O O Si O O O O O O O Si O Si O O O O O O O O O O Hf O O O O O O Hf Hf O Hf Hf Hf Hf O Hf O O Hf Hf Hf O O O O O O Hf Hf O O O O O O O Hf O O Hf O O O O O Hf O Hf O O O O O O O Hf O Hf O Hf Hf O O O Hf O Hf Hf O O Ti O Pa Pa O O O O O Ti O", "tags": "1110011111001010100011011001101010001010101110000111001010011011011101011112112112111111121112112111212211211121221112212111221212211211211122111111111111111", "positions_angstrom": [[10.506, 4.487, 13.491], [6.218, 9.136, 16.895], [4.457, 8.763, 12.289], [3.596, 3.694, 6.684], [5.059, 10.08, 8.504], [9.314, 5.127, 10.82], [4.964, 7.449, 13.093], [9.422, 0.018, 12.253], [2.335, 0.427, 14.102], [1.528, 7.829, 12.232], [6.963, 6.134, 8.272], [6.933, 4.547, 8.562], [9.893, 9.556, 11.034], [4.485, 0.013, 5.294], [5.509, 0.64, 12.155], [4.47, 0.942, 7.808], [1.359, 5.111, 14.219], [0.477, 1.61, 7.951], [4.698, 9.013, 7.356], [1.615, 8.083, 7.143], [4.431, 2.331, 16.807], [9.986, 5.777, 9.487], [4.222, 6.594, 6.637], [4.369, 5.065, 10.394], [8.431, 3.801, 10.53], [10.227, 4.294, 7.294], [6.672, 10.283, 8.671], [5.334, 9.763, 11.348], [7.378, 0.057, 14.015], [5.058, 1.201, 6.291], [1.253, 8.106, 18.802], [3.952, 9.093, 5.893], [9.991, -0.006, 9.749], [4.401, 7.62, 5.356], [2.312, 8.982, 5.934], [0.42, 6.954, 7.071], [4.137, 6.102, 12.787], [8.428, 6.353, 7.569], [4.478, 3.545, 9.754], [5.656, 6.439, 7.38], [2.379, 6.944, 11.154], [4.059, 3.789, 8.232], [6.083, 0.95, 13.648], [1.063, 2.027, 11.45], [7.334, 3.306, 9.474], [4.502, 2.638, 5.84], [7.608, 0.792, 7.772], [0.862, 3.185, 7.768], [8.03, 2.126, 8.643], [7.48, 7.619, 11.024], [10.314, 7.277, 16.582], [1.919, 3.145, 10.661], [9.959, 5.845, 7.81], [2.048, 3.235, 6.668], [9.006, 8.263, 10.808], [10.395, 0.1, 8.205], [6.892, 6.981, 9.641], [1.39, 3.783, 9.195], [3.802, 5.15, 6.036], [4.466, 9.87, 9.975], [6.756, 9.107, 11.063], [8.996, 0.065, 7.343], [10.368, 4.564, 11.893], [2.363, 4.464, 15.406], [0.916, 9.347, 7.944], [3.297, 5.62, 11.482], [5.906, 2.852, 10.078], [6.481, 7.174, 12.477], [6.688, 1.162, 6.456], [3.387, 2.517, 10.355], [2.917, 7.122, 7.552], [8.317, 6.148, 11.649], [2.069, 8.498, 16.195], [1.038, 0.675, 16.901], [9.411, 6.903, 19.781], [6.969, -0.351, 23.597], [0.341, 9.253, 17.36], [9.261, 5.256, 14.175], [8.899, 5.425, 21.957], [5.044, 0.333, 14.786], [7.779, 7.106, 17.46], [10.163, 3.385, 21.215], [2.259, 5.87, 16.236], [7.533, 9.205, 18.546], [10.398, 2.32, 16.327], [4.833, 6.672, 17.531], [2.764, 1.435, 17.825], [7.817, 2.928, 18.016], [0.383, 1.713, 20.112], [5.496, 5.225, 22.466], [6.988, 2.13, 16.303], [5.846, 1.584, 20.525], [3.73, -0.179, 16.913], [3.809, 8.817, 22.425], [5.873, 5.209, 18.849], [10.519, 5.32, 20.67], [7.835, 7.003, 21.25], [3.578, 7.267, 19.981], [9.625, 1.98, 18.372], [6.133, 2.546, 13.839], [6.881, 4.227, 23.44], [2.311, 4.364, 11.698], [0.601, 6.926, 21.721], [5.729, 9.268, 22.406], [0.94, 7.256, 14.924], [6.805, 7.83, 19.708], [7.643, 2.092, 21.507], [6.367, 5.53, 20.734], [3.888, 4.71, 18.915], [1.687, 0.219, 19.38], [2.221, 1.888, 21.341], [1.787, 2.82, 18.958], [2.973, -0.04, 21.169], [6.294, 7.296, 22.577], [9.305, 3.993, 16.728], [9.356, 5.821, 17.775], [0.677, 5.429, 18.649], [6.614, -0.319, 20.789], [4.855, 3.512, 21.443], [8.228, 4.691, 19.006], [3.742, 5.957, 22.968], [3.122, 3.466, 20.456], [0.956, 9.196, 11.514], [6.256, 7.171, 16.222], [8.778, 8.683, 21.868], [10.122, 0.217, 21.312], [2.376, 8.183, 13.616], [9.134, 1.812, 23.546], [8.822, 9.662, 16.695], [2.07, 5.051, 20.934], [4.689, 0.703, 21.993], [5.632, 3.572, 15.49], [0.132, 2.967, 14.02], [8.411, 0.341, 22.427], [0.309, 7.059, 12.937], [10.435, 8.682, 20.645], [8.535, 3.468, 22.642], [9.513, 9.457, 18.968], [10.485, 9.153, 14.604], [6.844, 0.736, 18.523], [2.692, 7.084, 21.724], [1.688, 9.015, 21.473], [5.65, 0.651, 16.841], [3.421, 9.519, 15.026], [9.661, 1.0, 14.977], [7.939, 7.796, 14.683], [8.75, 9.691, 14.921], [6.175, 3.164, 19.166], [0.555, 0.894, 13.24], [2.653, 6.533, 18.294], [1.724, 3.196, 16.191], [3.836, 4.212, 14.908], [4.07, 1.251, 19.471], [4.893, 7.907, 14.663], [6.518, 4.628, 17.001], [7.813, 6.296, 13.705], [6.468, 5.592, 14.674]]}, "run_times": ["melt and quench of 2 cells with the learned potential PET-MAD, 64 runs (157 atoms): 2,881 to 5,072 s each on 4 vCPUs (AMD EPYC, Intel Xeon).", "r²SCAN relaxation, 128 runs (157 atoms): 194 to 1,286 s each on 16 vCPUs (AMD EPYC, Intel Xeon).", "HSE06 single point, 4 runs (157 atoms): 409 to 692 s each on 16 vCPUs (AMD EPYC)."]}